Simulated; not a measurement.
{"formula": "GdIn", "space_group": "P4/mmm", "property": "orbital make-up of the electronic states", "method": {"name": "r²SCAN, with Löwdin's projections of the states", "program": "our DFT code", "known_error": "In our tests on 61 crystals, our DFT code and VASP agreed within 0.05 eV on a centre and 1 point on a share nine times in ten, but another choice of orbitals often changes a share by 10 to 60% of itself, and typically moves a centre by 0.1 eV, or by 0.3 for an early metal's d and 0.7 for a metal's p."}, "notes": ["Our DFT code projects the states on free atoms' orbitals, made orthogonal by Löwdin's method, and our own script averages over energy, so counts and shares are approximate.", "A shell's centre is the mean energy of the middle 80% of its filled states, over all its element's atoms, and its marks are the means around their 10% and 90% points. Its count includes its share of the bonds, so a formally empty shell has one too.", "r²SCAN puts Gd's filled 4f states about 3 eV too high, and its empty ones too low.", "Energies are from the Fermi level, and states are counted down to −12 eV, or −17 for Gd 5d, In 5s and In 5p. A shell may have gaps between its marks, so its centre is a mean and needn't be a level. Weight in a distant band can pull a mark far out, and the centre too.", "Densities of states are of both spins, and are converged to about 5%, except beside narrow peaks and in dips. Those at the Fermi level are averaged over about 0.1 eV, so beside a steep edge they take in its tail.", "The rest of the states lies in shells that aren't named, such as most elements' outer s, or in no orbital, as between the atoms. Most metals' empty p shells aren't projected on, so their neighbours' counts and shares take in part of that weight.", "The d shell of Gd is wide enough to take in part of the neighbours' states, so its weight in the filled states and at the Fermi level can be too high.", "These states are calculated without spin–orbit coupling, which would split Gd 4f and In 5p.", "The remaining notes are on the crystal's structure and ground state.", "r²SCAN can choose the wrong magnetic order in a metal."], "values": {"filled_shells": {"Gd 5d": {"electrons_per_atom": 2.2, "centre_eV": -1.76, "lower_mark_eV": -5.3, "upper_mark_eV": -0.3}, "Gd 4f": {"electrons_per_atom": 7.0, "centre_eV": -5.54, "lower_mark_eV": -5.6, "upper_mark_eV": -5.5}, "In 5s": {"electrons_per_atom": 1.1, "centre_eV": -5.52, "lower_mark_eV": -7.1, "upper_mark_eV": -2.8}, "In 5p": {"electrons_per_atom": 2.1, "centre_eV": -1.93, "lower_mark_eV": -5.3, "upper_mark_eV": -0.6}}, "states_at_the_fermi_level_per_eV_per_atom": 0.6, "mean_states_per_eV_per_atom_in_ranges_from_the_fermi_level": {"−1.5 to 0 eV": 0.76, "−0.3 to 0 eV": 0.51, "0 to 0.3 eV": 0.64, "0 to 1.5 eV": 0.82}, "shares_at_the_fermi_level_percent": {"Gd 5d": 65, "In 5p": 24, "In 5s": 4, "Gd 4f": 4, "the rest": 4}, "states_at_the_fermi_level_per_eV_per_atom_of_its_element": {"Gd 5d": 0.79, "Gd 4f": 0.044, "In 5s": 0.045, "In 5p": 0.29}}, "structure": {"cell": {"a": 3.446, "c": 4.531}, "sites": [["Gd", "1a", 0, 0, 0], ["In", "1d", 0.5, 0.5, 0.5]], "relaxed_in": "r²SCAN", "starting_structure": "a measured one from the Crystallography Open Database"}, "ground_state": {"method": "r²SCAN", "program": "our DFT code", "energy_above_hull_meV_per_atom": 0, "magnetic_order": "antiferromagnetic"}, "notes_on_the_results": {"notes": ["Within 1.5 eV of the Fermi level the density of states, per eV and atom and averaged over about 0.1 eV, is highest (6.88) at the upper end of that range. Within 1.5 eV of the Fermi level it is lowest (0.31) at +0.80 eV.", "The remaining notes are on the crystal's structure and ground state.", "The crystal's relaxation began in space group Pm-3m with 2 atoms in the primitive cell, and didn't keep that symmetry."]}, "run_times": {"this_property": ["Our DFT code, r²SCAN single point with density of states (4 atoms, 400 k-points, 2,888-point k-mesh for the density of states, spin-polarised): 8 s on 16 vCPUs (AMD EPYC)."]}}